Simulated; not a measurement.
{"step": "Ni(Me-amd)2* + O* → Ni(Me-amd)* + CH3NC(CH3)(O)NCH3*", "abbreviations": {"Me-amd": "N,N'-dimethylacetamidinate, C4H9N2"}, "face": "Ni(111)", "about": "Part of a network of reactions for the thermal atomic layer deposition of Ni on itself. The slab was cut from the crystal at rev-vdW-DF2's lattice (a = 3.497 Å), and is 6.1 Å thick, with its lowest 50% of atoms held. It's a magnet in rev-vdW-DF2, with up to 0.7 μB on an atom, and the learned potentials that proposed its structures take no spin. In rev-vdW-DF2's tests of this slab with Cl, CO and an adatom, a finer k-mesh than the energies' moved an energy of adsorption by up to 0.01 eV (0.8%), a wider cell (where the site was the same) by 0.007 eV (0.4%), and more held layers by 0.01 eV (0.6%), where the percentages are of those energies' mean size. r²SCAN+rVV10 makes the clean slab a stronger magnet than rev-vdW-DF2 does (0.81 μB an atom against 0.65), and can stand apart on it: counted from CH₄ and H₂, it puts a C atom 0.48 eV higher, against at most 0.13 on the pure metals without spin.", "method": "Plane-wave PAW DFT in our DFT code. rev-vdW-DF2 made the structures and vibrations, from starts that learned potentials proposed, and r²SCAN+rVV10, optB88-vdW and RPBE are single points on those structures. optB88-vdW is close kin to rev-vdW-DF2, so their agreement shows little, and RPBE has no dispersion, so it binds large fragments too weakly. A star marks what is adsorbed. Each fragment is alone in its cell on a clean face, where a film that grows is crowded and rough. Energies are electronic, with no zero-point energy unless they say so. The slab is Ni100, with its lowest 50 atoms held, in a cell of 1.32 nm² by 25 Å, with a dipole correction. Its k-mesh is 2×2 shifted for structures and 2×2 shifted for energies, which are extrapolated from a Gaussian smearing of 0.2 eV. Each energy had a search for lower electronic states. rev-vdW-DF2's also tested for a magnet, and the other methods have spin only where it found one. Wavenumbers are with the slab held still, so by the reduced mass the stretch of a bond to one of its atoms is too low, by up to about half where that atom is much the lighter. Reactants and products are each at their lowest found, and apart, from runs that aren't among those timed here. For a metal complex that any cycle doses, a whole silane, H2, O2, O3 and N2O, that is only among the forms in which it lands from the gas. Atoms count as bonded within 1.22 times the sum of their covalent radii plus 0.1 Å, and hollows of different stacking aren't told apart.", "search": "The learned potential PET-MAD began 64 scans, and refined the lowest. Another learned potential climbed from 32 copies of the lowest tops. DFT tried 2 of the lowest paths, and a lower one may exist. Moves between sites and conformers are taken to be faster than the step. One calculator jumped between all these structures, which is the likely cause of any warning on its trajectory's energy.", "known_errors": ["Against 15 barriers of small molecules on Ru, Rh, Ir and NiAl, derived from measurements (three are those of functionals that match molecular beams, one of them RPBE), the mean absolute error was 0.41 eV (46% of the mean size) in rev-vdW-DF2, 0.50 (55%) in r²SCAN+rVV10, 0.35 (39%) in optB88-vdW and 0.16 (18%) in RPBE. On average rev-vdW-DF2 put the 7 from the gas 0.56 eV (77%) too low, the 5 splittings on the surface 0.29 eV (31%) too low and the 3 recombinations 0.28 eV (22%) too high. In rev-vdW-DF2, 29 differences between them of over 0.2 eV (0.87 on average) were 58% off, and 86% had the right sign. So rev-vdW-DF2 missed our pass mark (0.2 eV and 25%, with differences under 50% off and 85% right in sign). RPBE met it. Trends between faces are barely tested. No measured case had a halogen, a precursor or a large ligand, or was on Mo or a silicide.", "In all 26 whole reactions that were checked against tabulated enthalpies (of metal halides, carbonyls and RuO₄), all four methods put the way from the gaseous precursor to the film too far uphill, by a mean 1.6 to 1.9 eV a molecule (47% to 57% of the mean size). Their spread doesn't show this error, and how it's shared among the steps is unknown.", "A random 162 steps were searched again on PET-MAD alone, about three times as hard and from another seed. In rev-vdW-DF2 its top was over 0.1 eV lower (about 14% of a typical barrier) in 24, and that much higher in 11. Only 10 of the lower ones were converged saddles that lead to the products, and those were at most 0.5 eV lower.", "As a test of the program alone, VASP made r²SCAN+rVV10 single points on the same structures for 1099 steps of smaller fragments without spin. Its barriers differed from our DFT code's by a mean 0.004 eV (0.6% of their mean size), and by at most 0.03."], "outcome": "On the lowest proposed path DFT couldn't converge this step's saddle, so the barrier is only an estimate, which may be too high or too low. The top is no stationary point: DFT relaxed it with its reacting coordinates held where PET-MAD's path was highest, and with springs on any other bond within the adsorbate that was about to part. Its distances from the slab were held too, as a first relaxation slid away from that point or was otherwise unsound. ", "reaction_energy_eV": {"rev-vdW-DF2": 1.55, "r²SCAN+rVV10": 1.39, "optB88-vdW": 1.47, "RPBE": 0.76, "range": "0.79 eV, 61% of their mean size (0.16 eV without RPBE)", "signs": "agree"}, "in_rev-vdW-DF2": {"apart": {"Ni(Me-amd)2*": "Ni to 2 Ni; N to 1 Ni (×4); C to 1 Ni (×2)", "O*": "O to 3 Ni", "Ni(Me-amd)*": "Ni to 4 Ni; N to 1 Ni (×2)", "CH3NC(CH3)(O)NCH3*": "N to 2 Ni (×2); O to 1 Ni"}, "at_the_top": {"bonds_to_the_slab_Å": {"Ni1–Ni(s)": [2.19, 2.39, 2.69, 2.76], "N6–Ni(s)": [1.87, 2.0], "N12–Ni(s)": [1.93, 2.03], "N21–Ni(s)": [1.99], "C22–Ni(s)": [1.95], "N27–Ni(s)": [1.94], "O32–Ni(s)": [1.96, 1.99]}, "own_bonds_Å": {"C2–N6": 1.47, "N6–C7": 1.48, "C7–C8": 1.51, "C7–N12": 1.49, "N12–C13": 1.47, "Ni1–N21": 2.06, "C17–N21": 1.48, "N21–C22": 1.46, "C22–C23": 1.51, "Ni1–N27": 1.92, "C22–N27": 1.45, "N27–C28": 1.47, "C7–O32": 1.46}, "bader_charge_e": -1.42, "bader_charges_e": {"Ni1": 0.44, "C2": 0.31, "N6": -0.96, "C7": 0.97, "C8": 0.03, "N12": -0.96, "C13": 0.3, "C17": 0.31, "N21": -0.95, "C22": 0.51, "C23": 0.02, "N27": -0.95, "C28": 0.31, "O32": -0.99}, "work_function_eV": {"clean": 5.34, "with_it": 3.71}, "d_band_centre_of_the_bonded_atoms_when_clean_eV": -1.46, "moment_of_the_cell_μB": {"clean": 64.57, "with_it": 63.57}, "largest_move_of_a_slab_atom_Å": 0.35, "wavenumbers_cm-1": "63 81 89 100 115 132 146 148 163 180 183 215 222 228 237 246 250 260 282 291 303 304 310 319 322 328 356 385 414 437 454 489 500 526 553 602 612 688 704 755 801 809 980 994 1003 1025 1044 1062 1063 1070 1070 1077 1078 1084 1113 1116 1125 1132 1199 1200 1342 1353 1375 1378 1380 1386 1398 1401 1405 1411 1414 1419 1425 1427 1430 1440 1440 1453 2833 2858 2878 2888 2895 2902 2910 2939 2947 2950 2952 2959 2984 3009 3015 3021 3036 3052"}}, "notes": ["Whatever has over nine atoms other than H is in a wider cell than the rest. Each energy is taken against its own cell's clean slab."], "doubts": ["Some of these results are doubtful; see the notes after them."], "notes_on_the_results": {"doubts": ["The top changes the cell's moment by -1.0 μB in rev-vdW-DF2, but by +1.6 in r²SCAN+rVV10, so their magnetic states may differ."]}, "run_times": ["a search for a fragment's poses with the learned potential PET-MAD (131 atoms): 3,185 s on 16 vCPUs (AMD EPYC).", "a search for a step's saddles with the learned potential PET-MAD (132 atoms): 8,902 s on 16 vCPUs (Intel Xeon).", "rev-vdW-DF2 search for a saddle and its ends in our DFT code, with the learned potential PET-MAD choosing the steps (132 atoms): 19,357 s on 16 vCPUs (Intel Xeon).", "rev-vdW-DF2 relaxation of a slab in our DFT code (100 atoms): 535 s on 16 vCPUs (Intel Xeon).", "rev-vdW-DF2 single point on a slab in our DFT code, with a search for lower electronic states, 3 runs (100 to 132 atoms): 339 to 602 s each on 16 vCPUs (AMD EPYC, Intel Xeon).", "r²SCAN+rVV10 single point on a slab in our DFT code, with a search for lower electronic states, 2 runs (100 to 132 atoms): 732 to 942 s each on 16 vCPUs (AMD EPYC, Intel Xeon).", "optB88-vdW single point on a slab in our DFT code, with a search for lower electronic states, 2 runs (100 to 132 atoms): 436 to 526 s each on 16 vCPUs (Intel Xeon).", "RPBE single point on a slab in our DFT code, with a search for lower electronic states, 2 runs (100 to 132 atoms): 236 to 389 s each on 16 vCPUs (AMD EPYC, Intel Xeon).", "searches for saddles and their ends with a learned potential, and not DFT (132 atoms): 36 s on one shared H100.", "rev-vdW-DF2 relaxation of a held top in our DFT code, with the learned potential PET-MAD choosing the steps (132 atoms): 432 s on 16 vCPUs (AMD EPYC).", "rev-vdW-DF2 force constants of an adsorbate by finite differences in our DFT code, 6 runs (132 atoms): 1,369 to 3,947 s each on 16 vCPUs (AMD EPYC, Intel Xeon)."]}